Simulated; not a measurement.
{"formula": "Sc2Ni2Zn3", "space_group": "C2/m", "property": "electric field gradients and quadrupole couplings", "method": {"name": "r²SCAN", "program": "our DFT code", "known_error": "In our tests on 74 crystals, 83 quadrupole couplings of various elements lay typically 10% from the measured ones, and within 25% four times in five, though small ones can be far off."}, "notes": ["The gradients are for atoms at rest. Vzz is the tensor's principal value of largest size. A coupling is the size of eQVzz/h, for the isotope's tabulated quadrupole moment Q (Stone, IAEA, INDC(NDS)-0833, 2021). A site's number counts its element's sites in the structure's order.", "The gradient at Ni is less sure than the known error says. In our repeats of gradients over 0.3 × 10²¹ V/m² that passed our other checks, our DFT code's and VASP's sizes differed by over a quarter at 17 of 48 sites of Ni and 12 of 44 of Ir, against 4% of all others."], "caution": "Some of these results are doubtful; see the notes after them.", "structure": {"cell": {"a": 9.09, "b": 4.027, "c": 6.027, "beta": 103.29}, "sites": [["Sc", "4i", 0.3799, 0, 0.6436], ["Ni", "4i", 0.0965, 0, 0.6654], ["Zn", "2a", 0, 0, 0], ["Zn", "4i", 0.2942, 0, 0.1236]], "relaxed_in": "r²SCAN", "starting_structure": "a calculated one from the Alexandria database"}, "values": {"sites": {"Sc": {"Vzz_1e21_V_per_m2": 2.04, "asymmetry": 0.09, "Vzz_axis": "at 79° to its shortest bond (to Ni)", "isotope": "45Sc", "quadrupole_coupling_size_MHz": 10.9, "highest_NQR_line_MHz": 2.33}, "Ni": {"Vzz_1e21_V_per_m2": 4.07, "asymmetry": 0.14, "isotope": "61Ni", "quadrupole_coupling_size_MHz": 15.9, "highest_NQR_line_MHz": 8.0}, "Zn1": {"Vzz_1e21_V_per_m2": -4.73, "asymmetry": 0.5, "isotope": "67Zn", "quadrupole_coupling_size_MHz": 13.9, "highest_NQR_line_MHz": 4.0}, "Zn2": {"Vzz_1e21_V_per_m2": 4.54, "asymmetry": 0.4, "isotope": "67Zn", "quadrupole_coupling_size_MHz": 13.4, "highest_NQR_line_MHz": 3.9}}}, "ground_state": {"method": "r²SCAN", "program": "our DFT code", "energy_above_hull_meV_per_atom": 60, "magnetic_order": "none"}, "notes_on_the_results": {"notes": ["At Ni, Zn1 and Zn2, a coarser mesh of k-points may change the gradient by up to a quarter, or by 0.04 × 10²¹ V/m² where it is small.", "The remaining notes are on the crystal's structure and ground state.", "The crystal lies 60 meV per atom above another structure of this formula, one built by analogy with a form of Ca₂Ni₂Zn₃, in space group C2/m too but with its atoms arranged differently."]}, "run_times": {"this_property": ["Our DFT code, r²SCAN single point with electric field gradients, 2 runs (7 atoms): 32 s (1,944 k-points) and 40 s (3,840 k-points) on 16 vCPUs."]}}